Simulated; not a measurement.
{"series": "the reactions of one bond (at Si100–O105, one of the stack's own Si–O bonds) in a stack of HfSiO₄ on Si(001), by the reagent", "what_changes": "the reagent", "about": "These values are gathered from the members' own records, and the series may have further members that aren't given here. A pair of members is compared in the methods that have both. The methods disagree on it if two put it in opposite orders, each by more than any stated margin, and it's otherwise too close to tell if one is within that margin. Signs are counted likewise. A percentage is null where the mean size is within the margin. Agreement between methods doesn't show that they're right.", "quantities": [{"quantity": "the barrier from the start, in eV", "methods_and_checks": ["Plane-wave PAW DFT, with waves that fade out about a cutoff of 510 eV and end at 561, the one k-point (¼, ¼, ¼) and 0.01 eV of Gaussian smearing. A learned potential proposed each route, and r²SCAN and HSE06 each relaxed its ends and its elastic band, unless a member's note says otherwise. The other hybrids are single points on HSE06's path, and the other functionals on r²SCAN's. Each member has its own lowest route, so the partner atoms can differ, as well as what the series changes. A route has a start and an end. Each is this route's own local minimum, with the reactants or the products side by side, and their lowest form can lie well under it. Against 10 measured activation energies of H₂'s reaction with dangling bonds and of the H's loss, with zero-point terms, HSE06 was 0.35 eV off on average (16% of their size). That missed our marks, but beat predicting no change between like cases. The others' mean misses were: HISS 0.36 eV (17%), r²SCAN 0.39 eV (18%). At the Si and Ge of a channel, its barriers counted from H₂ in the gas were on average 0.33 eV too low (21%), and its energies to free an H atom 0.48 eV too high (18%). Some of the measured barriers count from H₂ dissolved in the oxide, which could move that first error by 0.1 eV (6%) either way. Those are all in Si, SiGe, SiC or SiO₂, and no other material's, passivant's or step's energy was checked."], "members": [{"member": "HF", "note": "The step is Si–O + HF → Si–F + H–O. In HSE06 the program warned that an end may lie above its minimum, which would make the barrier from it too low. In HSE06 the path passes a well of at least 0.21 eV, so it is more than one step, and only one of its tops was climbed. In r²SCAN the end lies under 0.03 eV below the top, and so is hardly a minimum. The two paths differ in whether O111–Hf196 and O107–Hf172 change, so some of the functionals' spread may come from that.", "HSE06": 1.65, "HISS": 1.73, "r²SCAN": 1.62, "r²SCAN+rVV10": 1.62, "RPBE": 1.67}, {"member": "H₂", "note": "The step is Si–O + H₂ → Si–H + H–O. The two paths differ in whether O111–Hf196 changes, so some of the functionals' spread may come from that.", "HSE06": 2.07, "HISS": 2.17, "r²SCAN": 2.14, "r²SCAN+rVV10": 2.18, "RPBE": 2.13}], "agreement": {"margin": 0.05, "all methods": {"on_each_member's_sign": {"agree": 2, "disagree": 0}, "on_each_pair's_order": {"agree": 1, "disagree": 0}}, "HISS against HSE06": {"on_each_member's_sign": {"agree": 2, "disagree": 0}, "on_each_pair's_order": {"agree": 1, "disagree": 0}, "mean_difference": 0.09, "mean_absolute_difference_as_percent_of_the_mean_size": 4.8, "mean_absolute_difference_in_changes_between_members_as_percent_of_their_mean_size": 4.8}, "r²SCAN against HSE06": {"on_each_member's_sign": {"agree": 2, "disagree": 0}, "on_each_pair's_order": {"agree": 1, "disagree": 0}, "mean_difference": 0.02, "mean_absolute_difference_as_percent_of_the_mean_size": 2.7, "mean_absolute_difference_in_changes_between_members_as_percent_of_their_mean_size": 23.8}, "r²SCAN+rVV10 against HSE06": {"on_each_member's_sign": {"agree": 2, "disagree": 0}, "on_each_pair's_order": {"agree": 1, "disagree": 0}, "mean_difference": 0.04, "mean_absolute_difference_as_percent_of_the_mean_size": 3.8, "mean_absolute_difference_in_changes_between_members_as_percent_of_their_mean_size": 33.3}, "RPBE against HSE06": {"on_each_member's_sign": {"agree": 2, "disagree": 0}, "on_each_pair's_order": {"agree": 1, "disagree": 0}, "mean_difference": 0.04, "mean_absolute_difference_as_percent_of_the_mean_size": 2.2, "mean_absolute_difference_in_changes_between_members_as_percent_of_their_mean_size": 9.5}}}, {"quantity": "the reverse barrier, in eV", "methods_and_checks": ["Plane-wave PAW DFT, with waves that fade out about a cutoff of 510 eV and end at 561, the one k-point (¼, ¼, ¼) and 0.01 eV of Gaussian smearing. A learned potential proposed each route, and r²SCAN and HSE06 each relaxed its ends and its elastic band, unless a member's note says otherwise. The other hybrids are single points on HSE06's path, and the other functionals on r²SCAN's. Each member has its own lowest route, so the partner atoms can differ, as well as what the series changes. A route has a start and an end. Each is this route's own local minimum, with the reactants or the products side by side, and their lowest form can lie well under it. Against 10 measured activation energies of H₂'s reaction with dangling bonds and of the H's loss, with zero-point terms, HSE06 was 0.35 eV off on average (16% of their size). That missed our marks, but beat predicting no change between like cases. The others' mean misses were: HISS 0.36 eV (17%), r²SCAN 0.39 eV (18%). At the Si and Ge of a channel, its barriers counted from H₂ in the gas were on average 0.33 eV too low (21%), and its energies to free an H atom 0.48 eV too high (18%). Some of the measured barriers count from H₂ dissolved in the oxide, which could move that first error by 0.1 eV (6%) either way. Those are all in Si, SiGe, SiC or SiO₂, and no other material's, passivant's or step's energy was checked."], "members": [{"member": "HF", "note": "The step is Si–O + HF → Si–F + H–O. In HSE06 the program warned that an end may lie above its minimum, which would make the barrier from it too low. In HSE06 the path passes a well of at least 0.21 eV, so it is more than one step, and only one of its tops was climbed. In r²SCAN the end lies under 0.03 eV below the top, and so is hardly a minimum. The two paths differ in whether O111–Hf196 and O107–Hf172 change, so some of the functionals' spread may come from that.", "HSE06": 0.09, "HISS": 0.14, "r²SCAN": 0.0, "r²SCAN+rVV10": 0.0, "RPBE": 0.0}, {"member": "H₂", "note": "The step is Si–O + H₂ → Si–H + H–O. The two paths differ in whether O111–Hf196 changes, so some of the functionals' spread may come from that.", "HSE06": 1.09, "HISS": 1.17, "r²SCAN": 1.02, "r²SCAN+rVV10": 1.04, "RPBE": 1.03}], "agreement": {"margin": 0.05, "all methods": {"on_each_member's_sign": {"agree": 1, "disagree": 0, "too_close_to_tell": 1}, "on_each_pair's_order": {"agree": 1, "disagree": 0}}, "HISS against HSE06": {"on_each_member's_sign": {"agree": 2, "disagree": 0}, "on_each_pair's_order": {"agree": 1, "disagree": 0}, "mean_difference": 0.065, "mean_absolute_difference_as_percent_of_the_mean_size": 11.0, "mean_absolute_difference_in_changes_between_members_as_percent_of_their_mean_size": 3.0}, "r²SCAN against HSE06": {"on_each_member's_sign": {"agree": 1, "disagree": 0, "too_close_to_tell": 1}, "on_each_pair's_order": {"agree": 1, "disagree": 0}, "mean_difference": -0.08, "mean_absolute_difference_as_percent_of_the_mean_size": 13.6, "mean_absolute_difference_in_changes_between_members_as_percent_of_their_mean_size": 2.0}, "r²SCAN+rVV10 against HSE06": {"on_each_member's_sign": {"agree": 1, "disagree": 0, "too_close_to_tell": 1}, "on_each_pair's_order": {"agree": 1, "disagree": 0}, "mean_difference": -0.07, "mean_absolute_difference_as_percent_of_the_mean_size": 11.9, "mean_absolute_difference_in_changes_between_members_as_percent_of_their_mean_size": 4.0}, "RPBE against HSE06": {"on_each_member's_sign": {"agree": 1, "disagree": 0, "too_close_to_tell": 1}, "on_each_pair's_order": {"agree": 1, "disagree": 0}, "mean_difference": -0.075, "mean_absolute_difference_as_percent_of_the_mean_size": 12.7, "mean_absolute_difference_in_changes_between_members_as_percent_of_their_mean_size": 3.0}}}, {"quantity": "the reaction energy, in eV", "methods_and_checks": ["Plane-wave PAW DFT, with waves that fade out about a cutoff of 510 eV and end at 561, the one k-point (¼, ¼, ¼) and 0.01 eV of Gaussian smearing. A learned potential proposed each route, and r²SCAN and HSE06 each relaxed its ends and its elastic band, unless a member's note says otherwise. The other hybrids are single points on HSE06's path, and the other functionals on r²SCAN's. Each member has its own lowest route, so the partner atoms can differ, as well as what the series changes. A route has a start and an end. Each is this route's own local minimum, with the reactants or the products side by side, and their lowest form can lie well under it. Against 10 measured activation energies of H₂'s reaction with dangling bonds and of the H's loss, with zero-point terms, HSE06 was 0.35 eV off on average (16% of their size). That missed our marks, but beat predicting no change between like cases. The others' mean misses were: HISS 0.36 eV (17%), r²SCAN 0.39 eV (18%). At the Si and Ge of a channel, its barriers counted from H₂ in the gas were on average 0.33 eV too low (21%), and its energies to free an H atom 0.48 eV too high (18%). Some of the measured barriers count from H₂ dissolved in the oxide, which could move that first error by 0.1 eV (6%) either way. Those are all in Si, SiGe, SiC or SiO₂, and no other material's, passivant's or step's energy was checked."], "members": [{"member": "HF", "note": "The step is Si–O + HF → Si–F + H–O. In HSE06 the program warned that an end may lie above its minimum, which would make the barrier from it too low. In HSE06 the path passes a well of at least 0.21 eV, so it is more than one step, and only one of its tops was climbed. In r²SCAN the end lies under 0.03 eV below the top, and so is hardly a minimum. The two paths differ in whether O111–Hf196 and O107–Hf172 change, so some of the functionals' spread may come from that.", "HSE06": 1.56, "HISS": 1.59, "r²SCAN": 1.62, "r²SCAN+rVV10": 1.62, "RPBE": 1.67}, {"member": "H₂", "note": "The step is Si–O + H₂ → Si–H + H–O. The two paths differ in whether O111–Hf196 changes, so some of the functionals' spread may come from that.", "HSE06": 0.98, "HISS": 1.0, "r²SCAN": 1.13, "r²SCAN+rVV10": 1.14, "RPBE": 1.1}], "agreement": {"margin": 0.05, "all methods": {"on_each_member's_sign": {"agree": 2, "disagree": 0}, "on_each_pair's_order": {"agree": 1, "disagree": 0}}, "HISS against HSE06": {"on_each_member's_sign": {"agree": 2, "disagree": 0}, "on_each_pair's_order": {"agree": 1, "disagree": 0}, "mean_difference": 0.025, "mean_absolute_difference_as_percent_of_the_mean_size": 2.0, "mean_absolute_difference_in_changes_between_members_as_percent_of_their_mean_size": 1.7}, "r²SCAN against HSE06": {"on_each_member's_sign": {"agree": 2, "disagree": 0}, "on_each_pair's_order": {"agree": 1, "disagree": 0}, "mean_difference": 0.105, "mean_absolute_difference_as_percent_of_the_mean_size": 8.3, "mean_absolute_difference_in_changes_between_members_as_percent_of_their_mean_size": 15.5}, "r²SCAN+rVV10 against HSE06": {"on_each_member's_sign": {"agree": 2, "disagree": 0}, "on_each_pair's_order": {"agree": 1, "disagree": 0}, "mean_difference": 0.11, "mean_absolute_difference_as_percent_of_the_mean_size": 8.7, "mean_absolute_difference_in_changes_between_members_as_percent_of_their_mean_size": 17.2}, "RPBE against HSE06": {"on_each_member's_sign": {"agree": 2, "disagree": 0}, "on_each_pair's_order": {"agree": 1, "disagree": 0}, "mean_difference": 0.115, "mean_absolute_difference_as_percent_of_the_mean_size": 9.1, "mean_absolute_difference_in_changes_between_members_as_percent_of_their_mean_size": 1.7}}}, {"quantity": "the top's height over the separated reactants, with the site neutral, any molecule in the gas and any carrier at the band edge of Si, in eV", "methods_and_checks": ["Plane-wave PAW DFT, with waves that fade out about a cutoff of 510 eV and end at 561, the one k-point (¼, ¼, ¼) and 0.01 eV of Gaussian smearing. A learned potential proposed each route, and r²SCAN and HSE06 each relaxed its ends and its elastic band, unless a member's note says otherwise. The other hybrids are single points on HSE06's path, and the other functionals on r²SCAN's. Each member has its own lowest route, so the partner atoms can differ, as well as what the series changes. A route has a start and an end. Each is this route's own local minimum, with the reactants or the products side by side, and their lowest form can lie well under it. Against 10 measured activation energies of H₂'s reaction with dangling bonds and of the H's loss, with zero-point terms, HSE06 was 0.35 eV off on average (16% of their size). That missed our marks, but beat predicting no change between like cases. The others' mean misses were: HISS 0.36 eV (17%), r²SCAN 0.39 eV (18%). At the Si and Ge of a channel, its barriers counted from H₂ in the gas were on average 0.33 eV too low (21%), and its energies to free an H atom 0.48 eV too high (18%). Some of the measured barriers count from H₂ dissolved in the oxide, which could move that first error by 0.1 eV (6%) either way. Those are all in Si, SiGe, SiC or SiO₂, and no other material's, passivant's or step's energy was checked."], "members": [{"member": "HF", "note": "The step is Si–O + HF → Si–F + H–O. In HSE06 the program warned that an end may lie above its minimum, which would make the barrier from it too low. In HSE06 the path passes a well of at least 0.21 eV, so it is more than one step, and only one of its tops was climbed. In r²SCAN the end lies under 0.03 eV below the top, and so is hardly a minimum. The two paths differ in whether O111–Hf196 and O107–Hf172 change, so some of the functionals' spread may come from that.", "HSE06": 1.46, "HISS": 1.49, "r²SCAN": 1.24, "r²SCAN+rVV10": 1.05, "RPBE": 1.87}, {"member": "H₂", "note": "The step is Si–O + H₂ → Si–H + H–O. The two paths differ in whether O111–Hf196 changes, so some of the functionals' spread may come from that.", "HSE06": 2.34, "HISS": 2.4, "r²SCAN": 2.35, "r²SCAN+rVV10": 2.28, "RPBE": 2.65}], "agreement": {"margin": 0.05, "all methods": {"on_each_member's_sign": {"agree": 2, "disagree": 0}, "on_each_pair's_order": {"agree": 1, "disagree": 0}}, "HISS against HSE06": {"on_each_member's_sign": {"agree": 2, "disagree": 0}, "on_each_pair's_order": {"agree": 1, "disagree": 0}, "mean_difference": 0.045, "mean_absolute_difference_as_percent_of_the_mean_size": 2.4, "mean_absolute_difference_in_changes_between_members_as_percent_of_their_mean_size": 3.4}, "r²SCAN against HSE06": {"on_each_member's_sign": {"agree": 2, "disagree": 0}, "on_each_pair's_order": {"agree": 1, "disagree": 0}, "mean_difference": -0.105, "mean_absolute_difference_as_percent_of_the_mean_size": 6.1, "mean_absolute_difference_in_changes_between_members_as_percent_of_their_mean_size": 26.1}, "r²SCAN+rVV10 against HSE06": {"on_each_member's_sign": {"agree": 2, "disagree": 0}, "on_each_pair's_order": {"agree": 1, "disagree": 0}, "mean_difference": -0.235, "mean_absolute_difference_as_percent_of_the_mean_size": 12.4, "mean_absolute_difference_in_changes_between_members_as_percent_of_their_mean_size": 39.8}, "RPBE against HSE06": {"on_each_member's_sign": {"agree": 2, "disagree": 0}, "on_each_pair's_order": {"agree": 1, "disagree": 0}, "mean_difference": 0.36, "mean_absolute_difference_as_percent_of_the_mean_size": 18.9, "mean_absolute_difference_in_changes_between_members_as_percent_of_their_mean_size": 11.4}}}]}